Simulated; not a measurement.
{"formula": "SrPd6Sb4", "space_group": "P-6m2", "property": "plasma frequency and Fermi velocity", "method": {"name": "r²SCAN", "program": "The DFT code and BoltzTraP2 26.3.1", "known_error": "In our tests on 28 metals, its plasma frequencies missed the measured ones by 13% in the median and were mostly too high, most of all in the magnets Fe and FeSn, at 1.7 and 2.6 times the measured."}, "notes": ["BoltzTraP2 interpolated the bands from 108 irreducible k-points. The sums over the Fermi surface are at 300 K, without spin–orbit coupling. The plasma frequency is Drude's, unscreened. All electrons are taken to have one mean free path λ, which isn't calculated. Correlations that make electrons heavier are left out."], "values": {"plasma_frequency_eV": 3.93, "rms_fermi_velocity_1e5_m_per_s": 5.45, "resistivity_times_mean_free_path_1e-16_ohm_m2": 18.1, "lowest_plasma_frequency_eV": 3.64, "highest_plasma_frequency_eV": 4.44, "resistivity_times_mean_free_path_along_best_axis_1e-16_ohm_m2": 14.1, "resistivity_times_mean_free_path_along_worst_axis_1e-16_ohm_m2": 21.1}, "structure": {"cell": {"a": 7.706, "c": 4.257}, "sites": [["Sr", "1a", 0, 0, 0], ["Pd", "3j", 0.5399, 0.4601, 0], ["Pd", "3k", 0.2049, 0.7951, 0.5], ["Sb", "1c", "1/3", "2/3", 0], ["Sb", "3k", 0.81, 0.19, 0.5]], "relaxed_in": "r²SCAN", "starting_structure": "a calculated one from the Alexandria database"}, "ground_state": {"method": "r²SCAN", "program": "dft", "energy_above_hull_meV_per_atom": 39, "magnetic_order": "none"}, "notes_on_the_results": {"notes": ["The plasma frequency is 3.64 eV in the ab plane and 4.44 along c, with a root mean square of 3.93. On their own k-mesh, these sums have 0.40 states per eV and atom at the Fermi level.", "The resistivity times λ is 21.1 × 10⁻¹⁶ Ω m² in the ab plane and 14.1 along c, with a harmonic mean of 18.1."]}, "run_times": {"this_property": ["r²SCAN single point with band energies (11 atoms, 225 k-points, bands at 42 k-points): 35 s on 4 vCPUs (AMD EPYC).", "r²SCAN single point with band energies, 2 runs (11 atoms, 225 k-points): 16 s (bands at 108 k-points) and 39 s (bands at 320 k-points) on 16 vCPUs (AMD EPYC).", "BoltzTraP2, band interpolation and Boltzmann transport, 2 runs (11 atoms): 3 s (5 bands, 42 irreducible k-points) and 3 s (6 bands, 108 irreducible k-points) on 4 vCPUs (AMD EPYC).", "Together these used 17 vCPU-minutes."]}}